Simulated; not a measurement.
{"material": "amorphous SiO₂/largely crystalline HfO₂ with an oxide layer of 75% B and 25% Tm", "family": "dipole layers between amorphous silica and largely crystalline hafnia", "design": {"dopant": "Tm", "codopant": "B", "share": 75}, "added_cations_1e14_per_cm2": {"B": 5.44, "Tm": 1.81}, "method": "Learned potentials made this structure. NEP89 quenched the two films, and PET-MAD relaxed them, and then, with every mass set to 25 u, melted the middle of the stack at 5000 K, held it at 3200 K for 4.5 ps, cooled it to 1400 K in 9 ps and then to 100 K, and relaxed it. r²SCAN in our DFT code at 500 eV (PAW, Γ point, dipole correction) then relaxed it for up to 12 steps, towards 0.12 eV/Å. Atoms tagged 0 stayed where the potentials put them, and those tagged 2 moved as one body. The undoped stacks' and crystalline oxides' values were calculated beforehand in our DFT code, with the same PAW files. A threshold shift is the vacuum step of a blank, which is the same stack with a layer of HfO₂, less this stack's. The learned potential is poor for open 4f shells, so it melted Lu in place of Tm, and only the DFT relaxation tells the two apart. There Tm is trivalent, with its 4f electrons held in the core, so their levels are left out of the gap.", "check_against_measurements": "This method missed its check: for six elements, differences between mean shifts were 0.32 V off, where 0.25 was allowed and predicting no change gives 0.44. That supports a large change's direction, and not its size. The other quantities are unchecked. No measured shift was compared for B. No measured shift was compared for Tm.", "limits": "There is no silicon channel, gate metal or fixed charge, and the layer was put at the interface by hand. The potentials have no explicit long-range electrostatics. PET-MAD's energies favour large dipoles more than r²SCAN's do, so it probably exaggerates differences between layers. The slab's free faces can set its gap. The melt's height is fixed by an assumed volume for each oxide, which the added thickness mostly repeats.", "note": "This is one small glass. Its step scatters from glass to glass by 0.6 to 1.2 V, depending on the layer, so only the mean of many is a prediction. A state's shares are as our DFT code divides it among the atoms, and another division would give other shares.", "caution": "Some of these results are doubtful; see the notes after them.", "zero_of_the_shifts": "The blank only adds HfO₂ to HfO₂, which should shift nothing, yet its vacuum step lies 0.26 ± 0.05 V from that of the stack with no layer, for an unknown cause. So the zero of these shifts is unsure by about that much, and those from the blank were mostly more negative than the measured ones. This layer's mean shift is negative from the blank and positive from the stack with no layer, so the calculation doesn't show which way it moves a threshold.", "threshold_shift_of_all_cells_V": {"mean": -0.228, "standard_error": 0.086, "cells": 127, "mean_from_the_stack_with_no_layer": 0.036}, "r2SCAN": {"vacuum_step_hafnia_less_silica_eV": -0.503, "slab_gap_eV": 4.479, "highest_filled_state_shares": {"O": 0.95, "Si": 0.0, "Hf": 0.05, "B": 0.0, "Tm": 0.0}, "lowest_empty_state_shares": {"O": 0.39, "Si": 0.0, "Hf": 0.6, "B": 0.0, "Tm": 0.0}, "threshold_shift_V": -1.199, "largest_force_left_eV_per_angstrom": 0.072, "dopants": {"B": {"effective_coordination_number": 3.24, "oxygen_bond_angstrom": 1.406, "share_of_its_oxygens_on_Si": 0.16, "share_of_its_oxygens_on_Hf": 0.84}, "Tm": {"effective_coordination_number": 5.17, "oxygen_bond_angstrom": 2.206, "share_of_its_oxygens_on_Si": 0.17, "share_of_its_oxygens_on_Hf": 0.75}}, "Si_O_Si_bridges": 45, "oxygens_on_one_Si": 6, "O_O_bonds": 0}, "structure_from_the_learned_potentials": {"cell_angstrom": [10.5, 10.5, 29.0], "elements": "O O O O O Si Si Si Si O Si Si O O O O O O O O Si Si O O Si Si O O O O Si O O Si Si O O Si O O Si Si Si Si O Si O O O O O O Si Si O O O Si O O O O O Si O O O O O Si O O Hf O Hf Hf Hf Hf O O O O O O O O O O O Hf O O O O O O O O O O O O O O Hf Hf Hf O O O O O Hf Hf Hf O O O O O Hf Hf Hf Hf Hf Hf O Hf O Hf Hf O O O O O Hf Hf O O Hf O O O O O O O B O O B Tm O Tm B O O B O O B O B", "tags": "01101001111001001110010101100011110000111111101110000111000000000011100122111121112121122122212112121221121221212121121212212222112211112122211211111111111111111111", "positions_angstrom": [[1.5, 6.109, 8.716], [4.806, 0.6, 16.442], [10.26, 9.771, 12.011], [9.453, 1.032, 5.389], [9.177, 6.939, 14.729], [4.208, 8.184, 6.394], [9.647, 2.476, 6.184], [8.554, 7.206, 13.192], [0.313, 8.341, 11.55], [3.977, 9.361, 10.913], [7.749, 3.771, 9.528], [3.072, 6.487, 8.582], [7.533, 4.379, 8.085], [9.338, 4.386, 12.187], [8.498, 3.562, 5.77], [2.8, 2.696, 7.708], [2.194, 1.572, 9.969], [1.163, 3.971, 10.826], [4.196, 7.323, 12.66], [9.347, 2.106, 7.747], [7.524, 4.675, 6.499], [10.121, 4.433, 10.753], [7.769, 8.031, 7.828], [2.844, 2.599, 12.272], [6.704, 9.218, 7.857], [0.145, 6.884, 9.052], [7.503, 5.91, 13.024], [3.265, 4.152, 5.624], [8.193, 6.123, 6.114], [9.105, 8.671, 5.588], [1.644, 2.452, 11.209], [4.264, 2.039, 18.91], [9.38, 0.469, 9.838], [6.913, 1.823, 11.459], [9.963, 10.041, 5.9], [0.976, 9.902, 5.381], [5.645, 8.907, 6.672], [2.952, 1.328, 8.573], [5.719, 0.727, 11.259], [0.312, 1.729, 11.761], [7.697, 4.558, 12.153], [3.37, 7.903, 11.315], [9.668, 0.643, 11.41], [3.034, 3.613, 13.53], [9.865, 5.836, 9.984], [2.338, 2.895, 6.151], [6.876, 3.16, 12.456], [3.537, 6.835, 10.116], [7.271, 4.894, 10.611], [3.351, 7.867, 7.747], [0.69, 3.065, 6.019], [9.98, 10.101, 7.522], [4.397, 5.188, 6.262], [5.032, 10.316, 10.082], [5.978, 9.238, 9.322], [1.227, 10.323, 19.986], [5.934, 4.643, 6.059], [2.359, 10.478, 5.996], [3.961, 5.355, 7.83], [3.424, 9.337, 5.574], [2.252, 0.192, 7.628], [2.692, 1.472, 5.401], [4.458, 0.77, 8.836], [8.807, 7.499, 6.721], [10.143, 7.243, 7.584], [4.354, 6.725, 5.647], [9.901, 7.223, 12.288], [9.298, 3.4, 9.833], [6.983, 2.396, 9.914], [9.003, 0.622, 8.304], [7.481, 0.161, 7.874], [0.247, 8.229, 9.93], [3.946, 5.047, 23.19], [5.096, 3.296, 23.615], [7.818, 8.454, 19.429], [4.944, 7.742, 16.959], [7.709, 6.174, 16.279], [10.298, 6.87, 18.486], [10.346, 3.306, 23.619], [1.583, 2.543, 17.621], [1.816, 3.324, 19.982], [5.838, 5.959, 17.366], [2.654, 3.304, 23.566], [10.19, 2.431, 16.321], [5.417, 5.048, 21.801], [9.73, 2.33, 18.616], [0.644, 0.53, 17.864], [5.416, 8.549, 21.799], [10.343, 10.305, 23.614], [4.886, 4.447, 15.919], [7.901, 10.303, 23.565], [7.943, 8.553, 21.607], [5.417, 1.551, 21.796], [9.267, 7.13, 20.016], [2.652, 10.301, 23.562], [6.091, 8.92, 18.025], [5.268, 10.473, 14.166], [2.696, 1.556, 21.607], [6.81, 10.358, 19.955], [2.694, 8.555, 21.602], [8.137, 4.91, 17.996], [5.093, 10.3, 23.612], [5.091, 6.798, 23.614], [6.923, 4.413, 15.532], [1.12, 4.103, 16.239], [1.282, 10.306, 22.089], [5.495, 0.377, 18.246], [7.945, 5.052, 21.609], [10.342, 6.802, 23.615], [4.172, 8.973, 15.584], [7.9, 6.806, 23.565], [8.604, 7.567, 17.589], [6.535, 3.3, 22.089], [8.248, 1.441, 19.558], [1.285, 3.306, 22.091], [5.66, 3.393, 17.575], [6.577, 6.873, 19.946], [7.946, 1.555, 21.608], [9.335, 10.059, 19.231], [7.903, 3.303, 23.566], [2.498, 5.052, 19.154], [3.944, 8.549, 23.187], [9.194, 8.553, 23.193], [6.586, 5.012, 19.212], [6.531, 6.8, 22.09], [9.198, 5.052, 23.193], [2.65, 6.805, 23.558], [3.949, 1.549, 23.19], [1.54, 6.734, 19.945], [2.289, 1.489, 19.225], [6.533, 10.301, 22.089], [0.166, 8.555, 21.803], [6.538, 7.625, 15.568], [7.275, 1.345, 17.804], [7.657, 8.487, 13.04], [4.327, 3.296, 14.444], [9.198, 1.555, 23.194], [2.52, 8.571, 19.477], [0.168, 1.558, 21.803], [2.695, 5.05, 21.605], [1.28, 6.804, 22.086], [9.55, 4.948, 15.831], [4.416, 6.16, 14.749], [0.166, 5.054, 21.801], [1.739, 3.552, 14.464], [8.233, 1.06, 12.014], [0.97, 6.114, 15.319], [1.877, 8.097, 11.897], [4.773, 3.261, 18.594], [3.256, 5.137, 12.895], [0.774, 5.165, 18.067], [3.908, 6.163, 13.483], [8.195, 3.111, 16.779], [3.526, 7.256, 18.372], [5.74, 8.502, 13.815], [4.706, 10.278, 15.356], [6.964, 3.153, 19.954], [3.626, 10.176, 18.992], [0.199, 10.033, 18.794], [3.11, 4.607, 17.036], [0.74, 8.7, 18.375], [0.212, 1.925, 17.567], [4.505, 4.388, 19.342], [10.17, 6.023, 15.19]]}, "structure_after_r2SCAN": {"cell_angstrom": [10.5, 10.5, 29.0], "elements": "O O O O O Si Si Si Si O Si Si O O O O O O O O Si Si O O Si Si O O O O Si O O Si Si O O Si O O Si Si Si Si O Si O O O O O O Si Si O O O Si O O O O O Si O O O O O Si O O Hf O Hf Hf Hf Hf O O O O O O O O O O O Hf O O O O O O O O O O O O O O Hf Hf Hf O O O O O Hf Hf Hf O O O O O Hf Hf Hf Hf Hf Hf O Hf O Hf Hf O O O O O Hf Hf O O Hf O O O O O O O B O O B Tm O Tm B O O B O O B O B", "tags": "01101001111001001110010101100011110000111111101110000111000000000011100122111121112121122122212112121221121221212121121212212222112211112122211211111111111111111111", "positions_angstrom": [[1.5, 6.109, 8.716], [4.597, 0.869, 16.512], [10.206, 9.775, 12.01], [9.453, 1.032, 5.389], [8.973, 7.162, 14.722], [4.208, 8.184, 6.394], [9.647, 2.476, 6.184], [8.402, 7.275, 13.153], [0.227, 8.335, 11.543], [3.918, 9.386, 10.877], [7.702, 3.767, 9.533], [3.072, 6.487, 8.582], [7.533, 4.379, 8.085], [9.288, 4.376, 12.178], [8.498, 3.562, 5.77], [2.8, 2.696, 7.708], [2.251, 1.611, 10.002], [1.123, 3.969, 10.807], [4.124, 7.431, 12.65], [9.347, 2.106, 7.747], [7.524, 4.675, 6.499], [10.078, 4.411, 10.75], [7.769, 8.031, 7.828], [2.754, 2.698, 12.378], [6.704, 9.218, 7.857], [0.129, 6.864, 9.051], [7.452, 5.914, 13.017], [3.265, 4.152, 5.624], [8.193, 6.123, 6.114], [9.105, 8.671, 5.588], [1.64, 2.477, 11.236], [4.004, 2.389, 18.96], [9.365, 0.472, 9.837], [6.873, 1.832, 11.456], [9.963, 10.041, 5.9], [0.976, 9.902, 5.381], [5.645, 8.907, 6.672], [2.952, 1.328, 8.573], [5.708, 0.694, 11.267], [0.31, 1.719, 11.749], [7.65, 4.572, 12.146], [3.307, 7.93, 11.29], [9.645, 0.658, 11.41], [2.901, 3.767, 13.607], [9.843, 5.804, 9.959], [2.338, 2.895, 6.151], [6.812, 3.176, 12.433], [3.528, 6.844, 10.115], [7.234, 4.905, 10.598], [3.351, 7.867, 7.747], [0.69, 3.065, 6.019], [9.98, 10.101, 7.522], [4.397, 5.188, 6.262], [5.018, 10.309, 10.071], [5.966, 9.229, 9.317], [0.973, 10.639, 20.07], [5.934, 4.643, 6.059], [2.359, 10.478, 5.996], [3.961, 5.355, 7.83], [3.424, 9.337, 5.574], [2.252, 0.192, 7.628], [2.692, 1.472, 5.401], [4.458, 0.77, 8.836], [8.807, 7.499, 6.721], [10.143, 7.243, 7.584], [4.354, 6.725, 5.647], [9.778, 7.249, 12.279], [9.241, 3.372, 9.849], [6.917, 2.398, 9.905], [9.003, 0.622, 8.304], [7.481, 0.161, 7.874], [0.171, 8.216, 9.923], [3.689, 5.382, 23.274], [4.839, 3.631, 23.699], [7.574, 8.782, 19.502], [4.725, 8.071, 16.992], [7.505, 6.489, 16.352], [10.056, 7.185, 18.565], [10.089, 3.64, 23.703], [1.365, 2.878, 17.728], [1.556, 3.659, 20.074], [5.623, 6.301, 17.429], [2.397, 3.638, 23.65], [10.004, 2.748, 16.388], [5.159, 5.382, 21.885], [9.485, 2.658, 18.677], [0.414, 0.861, 17.958], [5.158, 8.884, 21.882], [10.085, 10.64, 23.698], [4.695, 4.723, 15.993], [7.643, 10.638, 23.648], [7.685, 8.888, 21.691], [5.16, 1.885, 21.88], [9.034, 7.476, 20.094], [2.394, 10.635, 23.645], [5.845, 9.251, 18.071], [5.307, 10.785, 14.27], [2.438, 1.89, 21.69], [6.559, 10.686, 20.03], [2.436, 8.889, 21.686], [7.916, 5.238, 18.095], [4.836, 10.634, 23.695], [4.834, 7.132, 23.697], [6.73, 4.725, 15.627], [0.952, 4.396, 16.288], [1.024, 10.64, 22.172], [5.249, 0.712, 18.331], [7.687, 5.386, 21.693], [10.085, 7.137, 23.699], [4.025, 9.279, 15.534], [7.642, 7.141, 23.648], [8.372, 7.894, 17.66], [6.278, 3.634, 22.173], [8.009, 1.768, 19.647], [1.027, 3.641, 22.174], [5.457, 3.733, 17.679], [6.329, 7.216, 20.02], [7.689, 1.89, 21.692], [9.09, 10.393, 19.31], [7.646, 3.638, 23.65], [2.25, 5.365, 19.249], [3.687, 8.883, 23.271], [8.937, 8.887, 23.276], [6.357, 5.346, 19.291], [6.273, 7.134, 22.174], [8.94, 5.387, 23.277], [2.393, 7.139, 23.641], [3.692, 1.884, 23.274], [1.31, 7.059, 20.018], [2.047, 1.812, 19.326], [6.275, 10.636, 22.173], [-0.092, 8.889, 21.886], [6.343, 7.917, 15.591], [7.034, 1.683, 17.908], [7.462, 8.512, 12.912], [4.184, 3.505, 14.548], [8.941, 1.889, 23.277], [2.274, 8.904, 19.546], [-0.09, 1.893, 21.886], [2.438, 5.384, 21.688], [1.022, 7.138, 22.17], [9.351, 5.276, 15.976], [4.25, 6.383, 14.771], [-0.092, 5.388, 21.884], [1.593, 3.766, 14.524], [8.214, 1.101, 12.005], [0.785, 6.347, 15.278], [1.802, 8.091, 11.852], [4.533, 3.606, 18.667], [3.152, 5.269, 12.92], [0.591, 5.513, 18.098], [3.797, 6.309, 13.494], [8.01, 3.415, 16.875], [3.273, 7.648, 18.378], [5.589, 8.769, 13.817], [4.619, 10.574, 15.398], [6.711, 3.488, 20.04], [3.38, 10.526, 19.102], [-0.043, 10.36, 18.881], [2.912, 4.884, 17.077], [0.484, 9.023, 18.454], [0.001, 2.254, 17.65], [4.257, 4.734, 19.411], [9.976, 6.281, 15.234]]}, "notes_on_the_results": {"known_limit": "Where our DFT code holds a lanthanide's 4f shell in the core, it uses pslibrary's PAW files with an added f projector. That projector was set by agreement with VASP, so a repeat in VASP isn't wholly independent. "}, "run_times": ["melt and quench of 2 cells with the learned potential PET-MAD, 64 runs (164 atoms): 2,099 to 4,952 s each on 4 vCPUs (AMD EPYC, Intel Xeon).", "r²SCAN relaxation in our DFT code, 128 runs (164 atoms): 104 to 811 s each on 16 vCPUs (AMD EPYC, Intel Xeon).", "HSE06 single point in our DFT code, 4 runs (164 atoms): 453 to 1,046 s each on 16 vCPUs (AMD EPYC, Intel Xeon)."]}